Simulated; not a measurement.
{"formula": "Ti4AsSe5", "space_group": "C2/m", "property": "orbital make-up of the electronic states", "method": {"name": "r²SCAN, with Löwdin's projections of the states", "program": "our DFT code", "known_error": "In our tests on 61 crystals, our DFT code and VASP agreed within 0.05 eV on a centre and 1 point on a share nine times in ten, but another choice of orbitals often changes a share by 10 to 60% of itself, and typically moves a centre by 0.1 eV, or by 0.3 for an early metal's d and 0.7 for a metal's p."}, "notes": ["Our DFT code projects the states on free atoms' orbitals, made orthogonal by Löwdin's method, and our own script averages over energy, so counts and shares are approximate.", "A shell's centre is the mean energy of the middle 80% of its filled states, over all its element's atoms, and its marks are the means around their 10% and 90% points. Its count includes its share of the bonds, so a formally empty shell has one too.", "Energies are from the Fermi level, and states are counted down to −17 eV. A shell may have gaps between its marks, so its centre is a mean and needn't be a level. Weight in a distant band can pull a mark far out, and the centre too.", "Densities of states are of both spins, and are converged to about 5%, except beside narrow peaks and in dips. Those at the Fermi level are averaged over about 0.1 eV, so beside a steep edge they take in its tail.", "The rest of the states lies in shells that aren't named, such as most elements' outer s, or in no orbital, as between the atoms. Most metals' empty p shells aren't projected on, so their neighbours' counts and shares take in part of that weight.", "These states are calculated without spin–orbit coupling, which would split Se 4p."], "caution": "The crystal's structure or ground state is in some doubt; see the notes after the results.", "structure": {"cell": {"a": 15.751, "b": 3.606, "c": 7.351, "beta": 101.44}, "sites": [["Ti", "4i", 0.1668, 0, 0.0766], ["Ti", "4i", 0.4977, 0, 0.7568], ["As", "2a", 0, 0, 0], ["Se", "2c", 0, 0, 0.5], ["Se", "4i", 0.3314, 0, 0.1782], ["Se", "4i", 0.3353, 0, 0.6773]], "relaxed_in": "r²SCAN", "starting_structure": "a calculated one from the Alexandria database"}, "values": {"filled_shells": {"Ti 3d": {"electrons_per_atom": 2.8, "centre_eV": -2.94, "lower_mark_eV": null, "upper_mark_eV": -0.3}, "As 4s": {"electrons_per_atom": 1.6, "centre_eV": -12.11, "lower_mark_eV": -12.4, "upper_mark_eV": -10.9}, "As 4p": {"electrons_per_atom": 3.9, "centre_eV": -4.16, "lower_mark_eV": -5.8, "upper_mark_eV": -2.4}, "Se 4p": {"electrons_per_atom": 4.5, "centre_eV": -3.59, "lower_mark_eV": -5.4, "upper_mark_eV": -1.7}}, "states_at_the_fermi_level_per_eV_per_atom": 0.56, "mean_states_per_eV_per_atom_in_ranges_from_the_fermi_level": {"−1.5 to 0 eV": 0.29, "−0.3 to 0 eV": 0.45, "0 to 0.3 eV": 0.76, "0 to 1.5 eV": 1.42}, "shares_at_the_fermi_level_percent": {"Ti 3d": 83, "Se 4p": 12, "As 4p": 1, "the rest": 3}, "states_at_the_fermi_level_per_eV_per_atom_of_its_element": {"Ti 3d": 1.17, "As 4s": 0.005, "As 4p": 0.055, "Se 4p": 0.14}}, "ground_state": {"method": "r²SCAN", "program": "our DFT code", "energy_above_hull_meV_per_atom": 72, "magnetic_order": "antiferromagnetic", "kind_of_order_is_decided_in_this_method": false}, "notes_on_the_results": {"notes": ["Part of Ti 3d lies far down, among the s bands, which pull its lower mark down to −7.0 eV, so that isn't given as a value.", "Within 1.5 eV of the Fermi level the density of states, per eV and atom and averaged over about 0.1 eV, is highest (2.14) at +1.20 eV. Within 1.5 eV of the Fermi level it is lowest (0.14) at −0.90 eV.", "The remaining notes are on the crystal's structure and ground state.", "The magnetic order is undecided, since the lowest states are too close to rank with confidence. Only some starts reach its moments, and DFT often gives such a metal moments that the real one lacks, so this one's may not be real."]}, "run_times": {"this_property": ["Our DFT code, r²SCAN single point with density of states (20 atoms, 5×5×5 k-mesh, 810-point k-mesh for the density of states, spin-polarised): 4.7 min on 16 vCPUs (AMD EPYC)."]}}